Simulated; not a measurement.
{"formula": "BeSe", "space_group": "P-3m1", "property": "spin–orbit splittings at the band edges", "method": {"name": "r²SCAN with spin–orbit coupling", "program": "dft", "known_error": "In our tests on 11 semiconductors with no atom heavier than tellurium, r²SCAN's split-off energies were typically 5% under the measured ones (in Carrier and Wei, arXiv:cond-mat/0403409), while its gaps are usually too narrow, and its spin splittings have had only one test against measurement (Sakano et al., arXiv:1205.3005)."}, "notes": ["The bands, and so the gap, were made self-consistent with spin–orbit coupling, with no atom moved.", "The crystal has an inversion, which with time reversal keeps every level twofold, so no band's spins are split.", "The remaining notes are on the crystal's structure and ground state.", "The gap in r²SCAN+rVV10 is typically 20 to 30% too narrow, by our tests."], "structure": {"cell": {"a": 3.644, "c": 6.414}, "sites": [["Be", "2d", "1/3", "2/3", 0.124], ["Se", "2d", "1/3", "2/3", 0.7634]], "relaxed_in": "r²SCAN+rVV10", "starting_structure": "a calculated one from the Alexandria database"}, "values": {"r²SCAN_gap_without_the_coupling_eV": 3.45, "r²SCAN_gap_with_the_coupling_eV": 3.31, "valence_top_at": "Γ", "conduction_bottom_at": "L", "valence_split_off_energy_eV": 0.43, "valence_spin_splitting_meV": 0, "valence_spin_splitting_coefficient_α_eV_Å": 0, "conduction_spin_splitting_meV": 0, "conduction_spin_splitting_coefficient_α_eV_Å": 0}, "measured": ["Measured on BeSe (adamantine, F-43m): band gap 4.3 eV (300 K)."], "ground_state": {"method": "r²SCAN+rVV10", "program": "dft", "energy_above_hull_meV_per_atom": 110, "magnetic_order": "none"}, "notes_on_the_results": {"notes": ["Without the coupling, the valence edge at Γ has three levels within 159 meV. With it, the second pair of levels there lies 95 meV lower than the first, and the third 503 meV lower. That fits one threefold level which the crystal field has split, with a split-off energy of 435 meV, though the levels' orbitals weren't examined.", "Without the coupling, the conduction edge isn't a threefold level that lies clear of the other bands, so it gets no split-off energy.", "The remaining notes are on the crystal's structure and ground state.", "The crystal's relaxation began in space group C2/m with 4 atoms in the primitive cell, and ended within 0.03 Å of the higher symmetry of space group P-3m1.", "The crystal lies 110 meV per atom above another structure of this formula, one from the Materials Project in space group F-43m."]}, "run_times": {"this_property": ["r²SCAN single point, 2 runs (4 atoms): 4 s (120 k-points) and 7 s (500 k-points) on 4 vCPUs (AMD EPYC).", "r²SCAN single point with band energies, 3 runs (4 atoms, 120 k-points): from 4 s (bands at 11 k-points) to 8 s (bands at 232 k-points) on 4 vCPUs (AMD EPYC), summing to 19 s.", "r²SCAN+SOC single point with band energies (4 atoms, 120 k-points, with a search for the band edges over many further k-points): 6 s on 16 vCPUs (AMD EPYC).", "Together these used 3.6 vCPU-minutes."]}}